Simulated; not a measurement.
{"material": "amorphous SiO₂/largely crystalline HfO₂ with an oxide layer of 50% Ba and 50% Ta", "family": "dipole layers between amorphous silica and largely crystalline hafnia", "design": {"dopant": "Ta", "codopant": "Ba", "share": 50}, "added_cations_1e14_per_cm2": {"Ba": 3.63, "Ta": 3.63}, "method": "Learned potentials made this structure. NEP89 quenched the two films, and PET-MAD relaxed them, and then, with every mass set to 25 u, melted the middle of the stack at 5000 K, held it at 3200 K for 4.5 ps, cooled it to 1400 K in 9 ps and then to 100 K, and relaxed it. r²SCAN at 500 eV (PAW, Γ point, dipole correction) then relaxed it for up to 12 steps, towards 0.12 eV/Å. Atoms tagged 0 stayed where the potentials put them, and those tagged 2 moved as one body. The undoped stacks' and crystalline oxides' values were calculated beforehand in the DFT code, with the same PAW files. A threshold shift is the vacuum step of a blank, which is the same stack with a layer of HfO₂, less this stack's.", "check_against_measurements": "This method missed its check: for six elements, differences between mean shifts were 0.32 V off, where 0.25 was allowed and predicting no change gives 0.44. That supports a large change's direction, and not its size. The other quantities are unchecked. No measured shift was compared for Ba.", "limits": "There is no silicon channel, gate metal or fixed charge, and the layer was put at the interface by hand. The potentials have no explicit long-range electrostatics. PET-MAD's energies favour large dipoles more than r²SCAN's do, so it probably exaggerates differences between layers. The slab's free faces can set its gap. The melt's height is fixed by an assumed volume for each oxide, which the added thickness mostly repeats.", "note": "This is one small glass. Its step scatters from glass to glass by 0.6 to 1.2 V, depending on the layer, so only the mean of many is a prediction. A state's shares are as the DFT code divides it among the atoms, and another division would give other shares.", "zero_of_the_shifts": "The blank only adds HfO₂ to HfO₂, which should shift nothing, yet its vacuum step lies 0.26 ± 0.05 V from that of the stack with no layer, for an unknown cause. So the zero of these shifts is unsure by about that much, and those from the blank were mostly more negative than the measured ones.", "threshold_shift_of_all_cells_V": {"mean": -0.731, "standard_error": 0.082, "cells": 128, "mean_from_the_stack_with_no_layer": -0.466}, "r2SCAN": {"vacuum_step_hafnia_less_silica_eV": -1.787, "slab_gap_eV": 3.036, "highest_filled_state_shares": {"O": 0.95, "Si": 0.04, "Hf": 0.0, "Ba": 0.01, "Ta": 0.0}, "lowest_empty_state_shares": {"O": 0.38, "Si": 0.0, "Hf": 0.16, "Ba": 0.01, "Ta": 0.44}, "threshold_shift_V": 0.097, "largest_force_left_eV_per_angstrom": 0.069, "dopants": {"Ba": {"effective_coordination_number": 5.2, "oxygen_bond_angstrom": 2.704, "share_of_its_oxygens_on_Si": 0.3, "share_of_its_oxygens_on_Hf": 0.65}, "Ta": {"effective_coordination_number": 4.47, "oxygen_bond_angstrom": 1.89, "share_of_its_oxygens_on_Si": 0.29, "share_of_its_oxygens_on_Hf": 0.53}}, "Si_O_Si_bridges": 44, "oxygens_on_one_Si": 9, "O_O_bonds": 0}, "structure_from_the_learned_potentials": {"cell_angstrom": [10.5, 10.5, 30.0], "elements": "O O O O O O O O O Si O O Si Si O Si Si Si O O O O O O O Si O O O O O Si O O O O O O O O O O Si Si Si O Si O O O Si O O O Si Si O O Si Si Si O Si O Si Si O O Si O Si Si O Hf O O O O O O O Hf Hf O O O Hf Hf O Hf O O O Hf Hf O Hf O O O Hf O O O O O O Hf O O O O Hf O O Hf O Hf Hf O O O O Hf O Hf O O O O O Hf O Hf Hf O Hf Hf O Hf O Hf O O Ba O O O Ta O Ta O O O O O Ta Ba O Ba Ta Ba O O O O", "tags": "1001000100101011101011011101100011011110001100100000001011101111101100002221211212211121211222111111121212112122211111221221121112222212212221221111111111111111111111", "positions_angstrom": [[0.946, 3.402, 14.097], [7.977, 2.748, 6.984], [0.426, 9.484, 7.566], [3.617, 10.204, 12.307], [2.584, 2.646, 5.856], [4.185, 0.449, 6.317], [9.515, 9.741, 5.379], [1.603, 5.794, 9.995], [2.039, 4.202, 7.882], [7.746, 1.691, 8.179], [6.661, 10.064, 13.133], [6.371, 1.012, 7.722], [2.705, 1.274, 9.563], [0.568, 9.525, 5.94], [7.876, 3.717, 11.962], [5.346, 5.131, 9.83], [1.348, 6.574, 11.398], [9.56, 9.828, 8.354], [5.862, 0.048, 10.479], [1.297, 8.131, 5.442], [8.368, 6.213, 10.262], [4.292, 1.888, 9.589], [8.597, 4.931, 5.742], [9.203, 9.619, 12.397], [7.219, 2.118, 9.682], [1.804, 4.819, 13.921], [0.085, 3.268, 6.354], [10.455, 7.431, 11.42], [5.814, 6.291, 10.86], [8.351, 9.051, 7.598], [9.152, 0.88, 8.184], [5.559, 10.349, 6.975], [6.932, 2.768, 16.906], [2.498, 7.629, 11.729], [2.138, 6.81, 7.618], [1.238, 9.727, 11.669], [9.737, 9.493, 9.901], [5.824, 1.92, 11.973], [4.443, 9.869, 14.762], [9.245, 4.48, 8.326], [2.243, 1.184, 8.008], [7.773, 6.522, 7.693], [10.333, 9.056, 11.354], [4.525, 3.53, 14.483], [9.147, 3.828, 6.818], [1.614, 5.299, 5.559], [6.342, 3.566, 12.172], [8.038, 7.598, 5.357], [1.598, 0.23, 5.606], [6.657, 4.666, 8.953], [1.607, 3.85, 6.364], [4.051, 5.562, 8.876], [10.165, 6.702, 6.722], [6.602, 9.758, 5.836], [5.728, 1.63, 10.275], [1.216, 6.734, 6.283], [1.708, 2.109, 10.455], [3.351, 4.395, 13.771], [5.504, 9.141, 9.771], [2.69, 1.112, 6.439], [7.189, 7.13, 10.928], [5.849, 3.991, 13.664], [7.912, 9.001, 13.207], [4.333, 8.475, 10.599], [2.872, 9.186, 11.165], [8.066, 5.465, 8.874], [5.246, 3.935, 10.945], [6.929, 8.376, 9.95], [8.619, 6.443, 6.32], [5.19, 9.317, 8.207], [2.451, 5.576, 8.63], [8.099, 9.102, 5.986], [5.639, 3.965, 22.826], [4.169, 7.466, 24.213], [2.873, 2.219, 24.588], [4.229, 5.669, 20.83], [5.316, 9.215, 24.639], [1.71, 5.814, 20.936], [1.754, 2.276, 20.96], [8.168, 3.967, 22.636], [6.654, 3.962, 19.131], [6.755, 5.715, 23.117], [1.504, 2.219, 23.114], [1.594, 5.77, 15.18], [9.451, 5.485, 20.6], [1.807, 7.239, 18.754], [1.506, 9.217, 23.111], [0.336, 5.854, 19.197], [0.067, 2.215, 24.64], [3.036, 0.626, 20.483], [6.519, 5.59, 17.28], [2.874, 9.22, 24.586], [2.872, 5.722, 24.587], [4.169, 0.466, 24.216], [8.182, 3.778, 20.548], [7.34, 9.196, 20.965], [5.119, 2.975, 17.874], [4.162, 1.32, 17.231], [1.776, 0.607, 18.925], [5.543, 9.244, 17.246], [5.953, 9.123, 19.272], [2.919, 7.467, 22.629], [4.507, 7.477, 19.041], [5.314, 5.715, 24.639], [1.884, 9.19, 20.861], [8.123, 5.718, 24.593], [4.106, 4.613, 18.568], [2.993, 4.027, 20.366], [0.389, 3.968, 22.827], [6.96, 0.325, 18.952], [0.39, 7.468, 22.826], [0.067, 9.217, 24.639], [9.42, 7.467, 24.219], [9.772, 0.23, 19.205], [9.556, 2.231, 20.799], [5.692, 5.818, 19.393], [6.985, 5.683, 21.015], [0.767, 9.228, 18.593], [4.168, 3.965, 24.217], [8.169, 0.467, 22.634], [10.032, 7.893, 19.69], [8.125, 2.219, 24.594], [8.17, 7.466, 22.635], [0.326, 2.132, 19.192], [10.278, 9.005, 17.006], [6.756, 2.218, 23.119], [1.347, 4.026, 19.048], [7.079, 7.417, 19.121], [7.002, 2.166, 21.048], [2.918, 0.468, 22.63], [5.641, 0.468, 22.827], [9.421, 0.466, 24.217], [0.39, 0.467, 22.823], [1.504, 5.719, 23.113], [3.011, 7.437, 20.469], [5.315, 2.216, 24.643], [6.757, 9.217, 23.116], [8.214, 0.605, 20.499], [5.643, 7.466, 22.826], [9.419, 3.966, 24.22], [8.124, 9.22, 24.592], [8.405, 7.292, 20.598], [2.916, 3.968, 22.632], [0.066, 5.718, 24.641], [9.822, 7.014, 15.486], [4.372, 1.929, 14.197], [1.207, 5.42, 12.538], [9.416, 5.74, 17.765], [4.99, 0.41, 13.218], [8.926, 4.223, 15.667], [4.06, 10.111, 16.578], [4.429, 9.691, 20.368], [9.306, 1.527, 14.549], [2.813, 10.18, 9.859], [4.494, 3.825, 16.061], [9.066, 3.366, 18.689], [7.926, 4.359, 17.372], [3.648, 6.41, 16.61], [8.211, 8.752, 14.734], [10.055, 2.284, 11.578], [10.169, 2.829, 15.388], [8.278, 0.066, 16.612], [2.596, 9.183, 17.131], [4.097, 2.318, 19.798], [7.53, 7.604, 12.432], [0.189, 2.102, 17.004]]}, "structure_after_r2SCAN": {"cell_angstrom": [10.5, 10.5, 30.0], "elements": "O O O O O O O O O Si O O Si Si O Si Si Si O O O O O O O Si O O O O O Si O O O O O O O O O O Si Si Si O Si O O O Si O O O Si Si O O Si Si Si O Si O Si Si O O Si O Si Si O Hf O O O O O O O Hf Hf O O O Hf Hf O Hf O O O Hf Hf O Hf O O O Hf O O O O O O Hf O O O O Hf O O Hf O Hf Hf O O O O Hf O Hf O O O O O Hf O Hf Hf O Hf Hf O Hf O Hf O O Ba O O O Ta O Ta O O O O O Ta Ba O Ba Ta Ba O O O O", "tags": "1001000100101011101011011101100011011110001100100000001011101111101100002221211212211121211222111111121212112122211111221221121112222212212221221111111111111111111111", "positions_angstrom": [[1.053, 3.253, 13.994], [7.977, 2.748, 6.984], [0.426, 9.484, 7.566], [3.615, 10.154, 12.345], [2.584, 2.646, 5.856], [4.185, 0.449, 6.317], [9.515, 9.741, 5.379], [1.647, 5.787, 10.023], [2.039, 4.202, 7.882], [7.746, 1.691, 8.179], [6.759, 10.056, 13.146], [6.371, 1.012, 7.722], [2.711, 1.268, 9.564], [0.568, 9.525, 5.94], [7.926, 3.672, 11.928], [5.344, 5.122, 9.829], [1.4, 6.55, 11.434], [9.56, 9.828, 8.354], [5.81, 0.022, 10.528], [1.297, 8.131, 5.442], [8.367, 6.216, 10.261], [4.296, 1.881, 9.59], [8.597, 4.931, 5.742], [9.239, 9.566, 12.392], [7.213, 2.085, 9.686], [1.874, 4.692, 13.93], [0.085, 3.268, 6.354], [10.489, 7.38, 11.42], [5.809, 6.281, 10.864], [8.351, 9.051, 7.598], [9.152, 0.88, 8.184], [5.559, 10.349, 6.975], [7.095, 2.593, 16.913], [2.517, 7.63, 11.793], [2.138, 6.81, 7.618], [1.238, 9.701, 11.642], [9.731, 9.462, 9.898], [5.856, 1.904, 11.963], [4.603, 9.798, 14.758], [9.245, 4.48, 8.326], [2.243, 1.184, 8.008], [7.773, 6.522, 7.693], [10.346, 9.0, 11.333], [4.625, 3.45, 14.476], [9.147, 3.828, 6.818], [1.614, 5.299, 5.559], [6.392, 3.537, 12.148], [8.038, 7.598, 5.357], [1.598, 0.23, 5.606], [6.657, 4.666, 8.953], [1.607, 3.85, 6.364], [4.051, 5.562, 8.876], [10.165, 6.702, 6.722], [6.602, 9.758, 5.836], [5.725, 1.61, 10.279], [1.216, 6.734, 6.283], [1.719, 2.094, 10.467], [3.438, 4.326, 13.796], [5.486, 9.121, 9.771], [2.69, 1.112, 6.439], [7.182, 7.119, 10.929], [5.933, 3.947, 13.658], [7.965, 8.948, 13.222], [4.311, 8.436, 10.577], [2.876, 9.174, 11.176], [8.066, 5.465, 8.874], [5.271, 3.923, 10.95], [6.917, 8.375, 9.964], [8.619, 6.443, 6.32], [5.19, 9.317, 8.207], [2.451, 5.576, 8.63], [8.099, 9.102, 5.986], [5.894, 3.798, 22.855], [4.424, 7.299, 24.243], [3.129, 2.052, 24.618], [4.444, 5.499, 20.87], [5.571, 9.048, 24.668], [1.918, 5.644, 20.957], [1.986, 2.118, 20.991], [8.424, 3.8, 22.665], [6.841, 3.809, 19.168], [7.011, 5.548, 23.146], [1.76, 2.052, 23.143], [1.619, 5.525, 15.271], [9.66, 5.316, 20.615], [2.01, 7.055, 18.767], [1.761, 9.05, 23.14], [0.523, 5.679, 19.208], [0.322, 2.048, 24.669], [3.25, 0.479, 20.495], [6.682, 5.398, 17.316], [3.13, 9.053, 24.615], [3.128, 5.555, 24.617], [4.424, 0.299, 24.245], [8.388, 3.611, 20.568], [7.566, 9.03, 20.989], [5.287, 2.859, 17.855], [4.368, 1.182, 17.234], [1.989, 0.444, 18.94], [5.744, 9.117, 17.261], [6.177, 8.979, 19.276], [3.174, 7.3, 22.658], [4.711, 7.344, 19.106], [5.569, 5.548, 24.668], [2.135, 9.023, 20.879], [8.379, 5.552, 24.622], [4.281, 4.49, 18.595], [3.199, 3.865, 20.382], [0.644, 3.801, 22.856], [7.216, 0.16, 18.968], [0.645, 7.301, 22.855], [0.323, 9.05, 24.668], [9.675, 7.3, 24.248], [10.001, 0.06, 19.212], [9.79, 2.076, 20.802], [5.891, 5.67, 19.427], [7.205, 5.526, 21.041], [0.979, 9.053, 18.592], [4.423, 3.798, 24.246], [8.424, 0.3, 22.664], [10.249, 7.718, 19.721], [8.38, 2.052, 24.623], [8.426, 7.299, 22.664], [0.54, 1.963, 19.186], [10.465, 8.787, 17.031], [7.012, 2.051, 23.148], [1.538, 3.859, 19.072], [7.291, 7.255, 19.138], [7.238, 1.993, 21.074], [3.174, 0.301, 22.659], [5.896, 0.301, 22.856], [9.677, 0.299, 24.247], [0.646, 0.3, 22.852], [1.759, 5.552, 23.142], [3.199, 7.251, 20.494], [5.571, 2.049, 24.673], [7.012, 9.05, 23.145], [8.452, 0.439, 20.518], [5.898, 7.299, 22.855], [9.674, 3.8, 24.25], [8.38, 9.053, 24.621], [8.613, 7.129, 20.618], [3.172, 3.801, 22.662], [0.321, 5.551, 24.67], [9.868, 6.844, 15.472], [4.462, 1.854, 14.185], [1.297, 5.421, 12.602], [9.591, 5.562, 17.787], [5.056, 0.349, 13.178], [9.082, 4.043, 15.683], [4.256, 9.973, 16.584], [4.698, 9.628, 20.366], [9.469, 1.392, 14.572], [2.834, 10.18, 9.875], [4.632, 3.714, 16.061], [9.229, 3.171, 18.703], [8.102, 4.178, 17.391], [3.728, 6.256, 16.649], [8.298, 8.661, 14.737], [10.063, 2.112, 11.618], [10.361, 2.69, 15.382], [8.49, -0.062, 16.629], [2.797, 9.033, 17.154], [4.292, 2.18, 19.788], [7.529, 7.576, 12.437], [0.397, 1.968, 17.003]]}, "run_times": ["melt and quench of 2 cells with the learned potential PET-MAD, 64 runs (166 atoms): 1,967 to 9,373 s each on 4 vCPUs (AMD EPYC, Intel Xeon).", "r²SCAN relaxation, 128 runs (166 atoms): 128 to 1,095 s each on 16 vCPUs (AMD EPYC, Intel Xeon).", "HSE06 single point, 4 runs (166 atoms): 546 to 1,048 s each on 16 vCPUs (AMD EPYC, Intel Xeon)."]}